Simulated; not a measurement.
{"formula": "WPt2", "space_group": "Immm", "property": "Raman spectrum", "method": {"name": "harmonic modes at Γ, from force constants by perturbation theory in r²SCAN", "program": "The DFT code, with our own scripts for the modes and their symmetries", "known_error": "In our tests on 8 metals, half of 23 measured Raman lines were met within 2.1%, but three were 13 to 15% off."}, "notes": ["The lines' areas aren't calculated.", "The k-points can move a metal's low modes far: in our tests a denser mesh raised one by half in one metal, and made a large imaginary one real in another.", "The values leave out spin–orbit coupling."], "caution": "Some of these results are doubtful; see the notes after them.", "values": {"lines_allowed_by_symmetry": 3, "strongest_line_cm-1": null, "strongest_line_percent_of_area": null, "strongest_line_efficiency_1e-9_per_cm_per_sr": null, "total_efficiency_1e-9_per_cm_per_sr": null, "lines": [{"frequency_cm-1": 110, "symmetry": "B2g", "kinetic_energy_and_motion": "Pt 100%"}, {"frequency_cm-1": 165, "symmetry": "B3g", "kinetic_energy_and_motion": "Pt 100%"}, {"frequency_cm-1": 188, "symmetry": "Ag", "kinetic_energy_and_motion": "Pt 100%"}], "optical_modes_by_where_symmetry_allows_them": {"Raman": "Ag + B2g + B3g", "infrared": "B1u + B2u + B3u"}}, "structure": {"cell": {"a": 2.773, "b": 3.954, "c": 8.3}, "sites": [["W", "2a", 0, 0, 0], ["Pt", "4i", 0, 0, 0.3369]], "relaxed_in": "r²SCAN", "starting_structure": "a calculated one from the Materials Project"}, "ground_state": {"method": "r²SCAN", "program": "dft", "energy_above_hull_meV_per_atom": 0, "magnetic_order": "none"}, "notes_on_the_results": {"notes": ["In r²SCAN the crystal has no gap, so any laser would be in resonance.", "A separate calculation of its harmonic spectrum, by frozen waves, found no imaginary mode at its own wavevectors."]}, "run_times": {"this_property": ["r²SCAN DFPT Γ-point phonons with their ground state (3 atoms, 4,608 k-points): 3.3 min on 16 vCPUs (AMD EPYC)."]}}